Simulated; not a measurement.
{"formula": "Ti2FePdPt2Al2", "space_group": "P-4m2", "property": "orbital make-up of the electronic states", "method": {"name": "r²SCAN, with Löwdin's projections of the states", "program": "our DFT code", "known_error": "In our tests on 61 crystals, our DFT code and VASP agreed within 0.05 eV on a centre and 1 point on a share nine times in ten, but another choice of orbitals often changes a share by 10 to 60% of itself, and typically moves a centre by 0.1 eV, or by 0.3 for an early metal's d and 0.7 for a metal's p."}, "notes": ["Our DFT code projects the states on free atoms' orbitals, made orthogonal by Löwdin's method, and our own script averages over energy, so counts and shares are approximate.", "A shell's centre is the mean energy of the middle 80% of its filled states, over all its element's atoms, and its marks are the means around their 10% and 90% points. Its count includes its share of the bonds, so a formally empty shell has one too.", "Energies are from the Fermi level, and states are counted down to −12 eV, or −17 for Ti 3d and Al 3p. A shell may have gaps between its marks, so its centre is a mean and needn't be a level. Weight in a distant band can pull a mark far out, and the centre too.", "Densities of states are of both spins, and are converged to about 5%, except beside narrow peaks and in dips. Those at the Fermi level are averaged over about 0.1 eV, so beside a steep edge they take in its tail.", "The rest of the states lies in shells that aren't named, such as most elements' outer s, or in no orbital, as between the atoms. Most metals' empty p shells aren't projected on, so their neighbours' counts and shares take in part of that weight.", "These states are calculated without spin–orbit coupling, which would split Pt 5d.", "The remaining notes are on the crystal's structure and ground state.", "r²SCAN can give a metal moments that are too large, or that the real one lacks, and can choose the wrong order."], "values": {"filled_shells": {"Ti 3d": {"electrons_per_atom": 2.8, "centre_eV": -2.68, "lower_mark_eV": -5.8, "upper_mark_eV": -0.5}, "Fe 3d": {"electrons_per_atom": 6.9, "centre_eV": -2.01, "lower_mark_eV": -4.0, "upper_mark_eV": -0.7}, "Pd 4d": {"electrons_per_atom": 9.3, "centre_eV": -3.94, "lower_mark_eV": -5.8, "upper_mark_eV": -2.0}, "Pt 5d": {"electrons_per_atom": 8.9, "centre_eV": -4.56, "lower_mark_eV": -5.9, "upper_mark_eV": -2.5}, "Al 3p": {"electrons_per_atom": 2.5, "centre_eV": -3.91, "lower_mark_eV": -6.8, "upper_mark_eV": -0.9}}, "states_at_the_fermi_level_per_eV_per_atom": 0.49, "mean_states_per_eV_per_atom_in_ranges_from_the_fermi_level": {"−1.5 to 0 eV": 0.65, "−0.3 to 0 eV": 0.45, "0 to 0.3 eV": 0.55, "0 to 1.5 eV": 0.86}, "shares_at_the_fermi_level_percent": {"Ti 3d": 40, "Pt 5d": 14, "Fe 3d": 14, "Al 3p": 13, "Pd 4d": 8, "the rest": 10}, "states_at_the_fermi_level_per_eV_per_atom_of_its_element": {"Ti 3d": 0.8, "Fe 3d": 0.55, "Pd 4d": 0.33, "Pt 5d": 0.28, "Al 3p": 0.27}}, "structure": {"cell": {"a": 4.324, "c": 6.205}, "sites": [["Ti", "2g", 0, 0.5, 0.2402], ["Fe", "1a", 0, 0, 0], ["Pd", "1c", 0.5, 0.5, 0.5], ["Pt", "1b", 0.5, 0.5, 0], ["Pt", "1d", 0, 0, 0.5], ["Al", "2g", 0, 0.5, 0.7531]], "relaxed_in": "r²SCAN", "starting_structure": "a calculated one from the Open Quantum Materials Database"}, "ground_state": {"method": "r²SCAN", "program": "our DFT code", "energy_above_hull_meV_per_atom": 0, "magnetic_order": "antiferromagnetic"}, "notes_on_the_results": {"notes": ["Within 1.5 eV of the Fermi level the density of states, per eV and atom and averaged over about 0.1 eV, is highest (1.68) at +1.25 eV. Within 1.5 eV of the Fermi level it is lowest (0.44) at −0.20 eV."]}, "run_times": {"this_property": ["Our DFT code, r²SCAN single point with density of states (16 atoms, 6×6×6 k-mesh, 11×11×11 k-mesh for the density of states, spin-polarised): 1.8 min on 16 vCPUs (AMD EPYC)."]}}